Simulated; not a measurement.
{"formula": "Zr2IrPt3Si4", "space_group": "P-4m2", "property": "Bader charges", "method": {"name": "r²SCAN, with Bader's analysis of the density", "program": "our DFT code", "known_error": "In our tests on over 100 crystals, our DFT code's and VASP's mean charges of an element differed by 0.01 e in the median, and by about 0.3 e at most, in perchlorates, where our DFT code's match a calculation with all the electrons."}, "notes": ["Sites are numbered by element in the order of the structure's list, and are given only where an element's atoms differ by 0.05 e or more.", "A Bader charge is not an oxidation state: in a salt it's usually smaller, and in an alloy it also counts how the atoms share the space.", "Our own script averages the atoms' charges, and gives any maximum of the density on a bond between two like atoms of a non-metal or metalloid to those atoms.", "Electrons between the atoms, as in an electride, count as an atom's unless the density has a maximum there.", "The values leave out spin–orbit coupling."], "values": {"mean_charges_e": {"Zr": 1.76, "Ir": -1.41, "Pt": -2.07, "Si": 1.02}, "charges_of_unlike_sites_e": {"Pt1": -1.39, "Pt2": -2.4, "Si1": 1.24, "Si2": 1.23, "Si3": 0.81}, "mean_basin_volumes_Å3": {"Zr": 14.1, "Ir": 19.3, "Pt": 23.2, "Si": 10.6}}, "structure": {"cell": {"a": 3.878, "c": 10.614}, "sites": [["Zr", "2g", 0, 0.5, 0.2237], ["Ir", "1a", 0, 0, 0], ["Pt", "1b", 0.5, 0.5, 0], ["Pt", "2g", 0, 0.5, 0.6383], ["Si", "1c", 0.5, 0.5, 0.5], ["Si", "1d", 0, 0, 0.5], ["Si", "2g", 0, 0.5, 0.8595]], "relaxed_in": "r²SCAN", "starting_structure": "a calculated one from the Alexandria database"}, "ground_state": {"method": "r²SCAN", "program": "our DFT code", "energy_above_hull_meV_per_atom": 40, "magnetic_order": "none"}, "run_times": {"this_property": ["Our DFT code, r²SCAN single point with Bader charges (10 atoms, 588 k-points): 51 s on 4 vCPUs (AMD EPYC)."]}}